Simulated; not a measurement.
{"formula": "CsAgTcF6", "space_group": "P-31c", "property": "altermagnetism and spin splitting", "method": {"name": "r²SCAN", "program": "dft", "known_error": "Its classing of a given order agreed with a second analysis for all 137 antiferromagnets in our tests, so it is as sure as the calculated order and structure."}, "notes": ["These values belong to the calculated collinear order, which may well not be the real one, and another order would have others.", "The remaining notes are on the crystal's structure and ground state.", "r²SCAN can choose the wrong magnetic order, or give one to a crystal that really has none."], "caution": "The crystal's structure or ground state is in some doubt; see the notes after the results.", "values": {"is_altermagnet": false, "largest_spin_moment_within_a_sphere_μB": 1.74}, "structure": {"cell": {"a": 6.049, "c": 12.129}, "sites": [["Cs", "2b", 0, 0, 0], ["Ag", "2c", "1/3", "2/3", 0.25], ["Tc", "2d", "2/3", "1/3", 0.25], ["F", "12i", 0.063, 0.4072, 0.6592]], "relaxed_in": "r²SCAN", "starting_structure": "a calculated one from the Alexandria database"}, "ground_state": {"method": "r²SCAN", "program": "dft", "energy_above_hull_meV_per_atom": 24, "magnetic_order": "antiferromagnetic"}, "notes_on_the_results": {"notes": ["In the calculated order, spins are opposed in 2/3 of the Tc–Tc pairs at 6.05 Å and in 1/3 at 7.00 Å. The real crystal's pattern can be another.", "It isn't an altermagnet, since a translation takes one spin's atoms to the other's, which makes the two spins' bands the same at every k-point. None of the orders that were searched is one.", "The remaining notes are on the crystal's structure and ground state.", "Without a U, the gap in r²SCAN of a compound with moments on an open d shell can be several times too narrow."]}}